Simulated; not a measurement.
{"material": "amorphous La₀.₈Sc₀.₂O₁.₅ on GaN", "family": "amorphous insulators on GaN and silicon carbide", "design": {"channel": "GaN", "host": "La", "guest": "Sc", "share": 0.2, "nitrogen": 0}, "what": "one cell of amorphous La₀.₈Sc₀.₂O₁.₅", "formula": "La32Sc8O60", "method": "Quenched from the melt with the learned potential PET-MAD, which also gave the vibrations, and relaxed with its cell in r²SCAN (our DFT code). The gap with vibrations is from one snapshot, so its difference from the gap at rest is noisy. A gap is at Γ. It passes over one filled level for every 20 anions, and up to as many empty ones that are spread over fewer than ten atoms. The optical permittivity is from r²SCAN in VASP.", "check_against_measurements": {"summary": "Barriers for holes were compared with 18 photoemission values from three groups, mostly of simple oxides on GaN. A change of insulator within one group's values was 0.63 eV off, against 1.03 eV for predicting no change, but among the metal oxides alone it was hardly better than predicting no change. Barriers for electrons failed the same check (1.6 eV off, no better than no change), and oxynitrides, the interface's own dipole and the other properties are unchecked.", "properties": {"barrier for holes": {"bar": "missed, with an error in a change of 0.63 eV, where 0.5 was allowed and predicting no change gives 1.03", "least_change_taken_as_resolved": "0.65 eV"}}, "failed": {"barrier for electrons": "an error in a change of 1.63 eV, against a bar of 0.50 and 1.60 for predicting no change"}}, "known_limit": "Against 12 measured cases on GaN and SiC, ten of this method's conduction edges were within about 0.8 eV, as often high as low. MgO's was about 3 eV too low, and that of an oxide of Al and Ti 1.5 eV too high. So a change in the barrier for electrons between insulators was no better than predicting none.", "caveats": ["By our own rule, a cell is partly crystallised if its cations' strongest Bragg peak is over half a perfect crystal's. Glassy ones have 0.15 to 0.4 of it, and some lie between.", "The hybrid's gaps of these glasses can miss those of real films by about 2 eV either way. Silica's is 9.9 eV against a measured 8.9 (Afanas'ev and Stesmans, 2000), and MgO's barriers on GaN are 2.3 eV for holes and 0.1 for electrons, against a measured 1.2 and 2.8 (Supardan and colleagues, 2019)."], "quench_ps": 13.8, "partly_crystallised": false, "density_g_cm3": 5.534, "optical_permittivity_zz": 4.075, "gap_ev": {"r2scan": 3.834, "hse06": 4.831, "dielectric_dependent_pbe0": 5.527, "dielectric_dependent_pbe0_with_vibrations": 5.3}, "cations": {"La": {"anions_around": 6.25, "median_bond_angstrom": 2.468}, "Sc": {"anions_around": 5.0, "median_bond_angstrom": 2.066}}, "largest_force_left_ev_angstrom": 0.029, "structure_from_learned_potential": {"lattice_angstrom": [[12.017, 0.0, 0.0], [0.0, 12.017, 0.0], [0.0, 0.0, 12.017]], "sites_fractional": [["O", 0.8602, 0.5625, 0.013], ["La", 0.7842, 0.6396, 0.1768], ["La", 0.82, 0.8717, 0.8571], ["La", 0.9284, 0.0437, 0.342], ["O", 0.0909, 0.2004, 0.0103], ["O", 0.3555, 0.4866, 0.4455], ["O", 0.5516, 0.7502, 0.5414], ["La", 0.6989, 0.2287, 0.2355], ["La", 0.7312, 0.6806, 0.5145], ["Sc", 0.3995, 0.9876, 0.863], ["O", 0.3699, 0.6291, 0.8845], ["O", 0.9885, 0.7802, 0.7236], ["La", 0.9091, 0.9446, 0.6246], ["La", 0.6586, 0.9406, 0.1357], ["O", 0.5061, 0.3959, 0.6501], ["O", 0.3498, 0.899, 0.4265], ["O", 0.7485, 0.0211, 0.7358], ["O", 0.0392, 0.0193, 0.1736], ["La", 0.1662, 0.1714, 0.1983], ["O", 0.3339, 0.5923, 0.6589], ["La", 0.2251, 0.3282, 0.9426], ["La", 0.131, 0.1609, 0.5586], ["O", 0.136, 0.6995, 0.909], ["O", 0.5526, 0.0576, 0.5442], ["O", 0.9891, 0.9464, 0.943], ["Sc", 0.2435, 0.6357, 0.0193], ["O", 0.3904, 0.3716, 0.8499], ["Sc", 0.7197, 0.5733, 0.9203], ["O", 0.1104, 0.3621, 0.2198], ["La", 0.9104, 0.1116, 0.0475], ["O", 0.7541, 0.8059, 0.6689], ["O", 0.5066, 0.0841, 0.7822], ["La", 0.4925, 0.4168, 0.035], ["O", 0.0731, 0.5615, 0.6721], ["O", 0.1346, 0.6129, 0.1468], ["O", 0.1894, 0.7528, 0.5419], ["O", 0.9161, 0.7766, 0.1822], ["La", 0.9859, 0.5993, 0.8414], ["O", 0.5507, 0.7773, 0.166], ["O", 0.9975, 0.1135, 0.7023], ["O", 0.0394, 0.3296, 0.5625], ["Sc", 0.6748, 0.4351, 0.7023], ["La", 0.5862, 0.9075, 0.6588], ["O", 0.5836, 0.2504, 0.4044], ["Sc", 0.4318, 0.5112, 0.7703], ["O", 0.1196, 0.5112, 0.4097], ["La", 0.975, 0.3561, 0.3722], ["O", 0.2521, 0.945, 0.7828], ["O", 0.3219, 0.281, 0.1223], ["La", 0.3615, 0.8552, 0.2216], ["O", 0.8265, 0.2197, 0.3917], ["O", 0.614, 0.5701, 0.0695], ["La", 0.1286, 0.0709, 0.8505], ["O", 0.8094, 0.5049, 0.7881], ["O", 0.3049, 0.7867, 0.0541], ["O", 0.3807, 0.6663, 0.2901], ["O", 0.7466, 0.0066, 0.9749], ["O", 0.3208, 0.0527, 0.2336], ["O", 0.926, 0.7162, 0.4717], ["La", 0.4383, 0.0971, 0.4021], ["O", 0.6947, 0.4976, 0.5533], ["O", 0.8768, 0.2785, 0.1646], ["O", 0.7054, 0.7402, 0.9329], ["O", 0.4823, 0.4523, 0.233], ["O", 0.322, 0.2044, 0.5242], ["La", 0.5032, 0.7502, 0.9649], ["La", 0.5386, 0.4304, 0.444], ["La", 0.9769, 0.4149, 0.0864], ["La", 0.9409, 0.3088, 0.7553], ["O", 0.0516, 0.4245, 0.8936], ["La", 0.2609, 0.7517, 0.7652], ["Sc", 0.5284, 0.6164, 0.2275], ["O", 0.2043, 0.2399, 0.7463], ["La", 0.3832, 0.6905, 0.4865], ["O", 0.8031, 0.998, 0.484], ["La", 0.2021, 0.4562, 0.5704], ["O", 0.062, 0.9782, 0.4952], ["O", 0.4894, 0.9516, 0.0092], ["La", 0.6828, 0.1571, 0.861], ["Sc", 0.0376, 0.6989, 0.5913], ["O", 0.0683, 0.1819, 0.3696], ["La", 0.2753, 0.4692, 0.2518], ["O", 0.3128, 0.119, 0.9288], ["O", 0.9084, 0.5204, 0.2543], ["O", 0.7927, 0.0596, 0.2033], ["O", 0.739, 0.2812, 0.7015], ["O", 0.4538, 0.8367, 0.7964], ["O", 0.8576, 0.2324, 0.903], ["La", 0.0719, 0.846, 0.0928], ["O", 0.5945, 0.2481, 0.0453], ["O", 0.3098, 0.4882, 0.0561], ["O", 0.5614, 0.0707, 0.2338], ["La", 0.0432, 0.6593, 0.3113], ["La", 0.7128, 0.164, 0.5377], ["La", 0.3988, 0.2304, 0.7033], ["O", 0.6494, 0.6071, 0.3359], ["Sc", 0.1858, 0.8841, 0.4376], ["O", 0.5871, 0.5101, 0.8377], ["O", 0.161, 0.8281, 0.2859], ["La", 0.4345, 0.1317, 0.0883]]}, "structure_after_r2scan": {"lattice_angstrom": [[11.996, 0.053, 0.124], [0.053, 11.876, -0.36], [0.124, -0.36, 12.154]], "sites_fractional": [["O", 0.8733, 0.5598, 0.0109], ["La", 0.7873, 0.6426, 0.1763], ["La", 0.8181, 0.8649, 0.8449], ["La", 0.922, 0.0444, 0.3372], ["O", 0.0787, 0.22, 0.0227], ["O", 0.3428, 0.488, 0.4304], ["O", 0.5521, 0.7629, 0.532], ["La", 0.6932, 0.2337, 0.2369], ["La", 0.7313, 0.6848, 0.5008], ["Sc", 0.3907, 0.9735, 0.8746], ["O", 0.3549, 0.6155, 0.8789], ["O", 0.9793, 0.7698, 0.7187], ["La", 0.9053, 0.9289, 0.607], ["La", 0.6532, 0.9403, 0.1225], ["O", 0.5144, 0.3898, 0.6452], ["O", 0.3415, 0.9126, 0.4237], ["O", 0.7421, 0.0192, 0.7291], ["O", 0.0372, 0.0272, 0.1696], ["La", 0.157, 0.1798, 0.1993], ["O", 0.3527, 0.5857, 0.6484], ["La", 0.2236, 0.3057, 0.9208], ["La", 0.1262, 0.1601, 0.5586], ["O", 0.1307, 0.7001, 0.9249], ["O", 0.5295, 0.0793, 0.5662], ["O", 0.9839, 0.9415, 0.9425], ["Sc", 0.2532, 0.6377, 0.0224], ["O", 0.3966, 0.3649, 0.8461], ["Sc", 0.731, 0.5675, 0.9229], ["O", 0.1161, 0.3728, 0.2486], ["La", 0.9046, 0.115, 0.0469], ["O", 0.7455, 0.8008, 0.6633], ["O", 0.4933, 0.077, 0.8007], ["La", 0.5021, 0.4123, 0.0241], ["O", 0.1175, 0.5794, 0.6912], ["O", 0.1502, 0.5768, 0.1379], ["O", 0.1874, 0.7594, 0.5422], ["O", 0.9297, 0.773, 0.1924], ["La", 0.9943, 0.5948, 0.8427], ["O", 0.5529, 0.7721, 0.1572], ["O", 0.9983, 0.1017, 0.7016], ["O", 0.0364, 0.3296, 0.5761], ["Sc", 0.6791, 0.4413, 0.6947], ["La", 0.5794, 0.9116, 0.6636], ["O", 0.579, 0.2513, 0.4061], ["Sc", 0.4363, 0.5029, 0.7638], ["O", 0.078, 0.5426, 0.4614], ["La", 0.9657, 0.3605, 0.3821], ["O", 0.2508, 0.9267, 0.7858], ["O", 0.3281, 0.3183, 0.0946], ["La", 0.3638, 0.8577, 0.2211], ["O", 0.8198, 0.2234, 0.3947], ["O", 0.6358, 0.5544, 0.0656], ["La", 0.1194, 0.0483, 0.844], ["O", 0.8174, 0.4967, 0.7848], ["O", 0.2837, 0.7975, 0.0621], ["O", 0.3886, 0.6758, 0.3006], ["O", 0.7417, 0.0071, 0.9666], ["O", 0.3162, 0.0735, 0.2394], ["O", 0.9314, 0.7409, 0.4757], ["La", 0.4331, 0.1015, 0.4014], ["O", 0.6961, 0.502, 0.548], ["O", 0.8773, 0.2861, 0.1738], ["O", 0.7126, 0.7369, 0.9382], ["O", 0.5013, 0.4385, 0.2404], ["O", 0.3147, 0.2189, 0.5198], ["La", 0.5052, 0.7297, 0.9606], ["La", 0.5349, 0.4358, 0.4398], ["La", 0.9895, 0.4143, 0.0906], ["La", 0.9313, 0.304, 0.7602], ["O", 0.0573, 0.4159, 0.8857], ["La", 0.2507, 0.7306, 0.7632], ["Sc", 0.5254, 0.6129, 0.2165], ["O", 0.2181, 0.2076, 0.7467], ["La", 0.3826, 0.7012, 0.4871], ["O", 0.7944, 0.9966, 0.4785], ["La", 0.2079, 0.453, 0.5653], ["O", 0.0545, 0.9824, 0.4845], ["O", 0.4785, 0.9465, 0.0188], ["La", 0.678, 0.1545, 0.8609], ["Sc", 0.0429, 0.6803, 0.5808], ["O", 0.0593, 0.1849, 0.3703], ["La", 0.2939, 0.472, 0.239], ["O", 0.2883, 0.0983, 0.9545], ["O", 0.9106, 0.5274, 0.2573], ["O", 0.7872, 0.0611, 0.1982], ["O", 0.7356, 0.2817, 0.7013], ["O", 0.4601, 0.8253, 0.8039], ["O", 0.8494, 0.2314, 0.907], ["La", 0.0737, 0.8471, 0.0891], ["O", 0.5931, 0.2386, 0.0473], ["O", 0.3973, 0.574, 0.0909], ["O", 0.5518, 0.0708, 0.2316], ["La", 0.0458, 0.6571, 0.3079], ["La", 0.7054, 0.1652, 0.5373], ["La", 0.412, 0.2157, 0.6882], ["O", 0.6515, 0.6151, 0.3258], ["Sc", 0.1801, 0.8824, 0.4358], ["O", 0.5882, 0.5251, 0.8332], ["O", 0.1631, 0.8225, 0.2831], ["La", 0.4273, 0.1346, 0.092]]}, "run_times": ["r²SCAN and HSE06 on the channel's crystal in our DFT code (4 atoms): 11 s on 16 vCPUs (Intel Xeon).", "melt, quench and vibrations of the glass with PET-MAD, 6 runs (100 atoms): 1,864 to 2,225 s each on 4 vCPUs (AMD EPYC).", "r²SCAN relaxation of the glass in our DFT code, 6 runs (100 atoms): 293 to 573 s each on 16 vCPUs (AMD EPYC, Intel Xeon).", "levels of the glass in our DFT code, once with HSE06 and twice with dielectric-dependent PBE0, 6 runs (100 atoms): 297 to 589 s each on 16 vCPUs (AMD EPYC, Intel Xeon).", "melt and quench of the insulator on the channel with PET-MAD, 10 runs (277 atoms): 613 to 1,543 s each on 16 vCPUs (AMD EPYC, Intel Xeon).", "r²SCAN relaxation of the stack in our DFT code, 10 runs (367 atoms): 450 to 1,700 s each on 16 vCPUs (AMD EPYC, Intel Xeon)."]}